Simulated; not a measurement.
{"formula": "Ba4Ti3O10", "space_group": "Fmm2", "property": "lattice thermal conductivity", "of": {"temperature_K": 300}, "method": {"name": "the phonons' Boltzmann equation with three-phonon, four-phonon and isotope scattering, and wave-like tunnelling between branches, on forces from r²SCAN", "program": "The DFT code, phono3py 4.13 and FourPhonon 1.3, with our own scripts for the force constants", "known_error": "In our test of r²SCAN near 300 K on 7 crystals with such strongly damped phonons, it was typically a factor of 1.4 from the measured value, and mostly too low."}, "notes": ["The crystal is taken as perfectly ordered, and any mixing of its elements on one kind of site, as in a solid solution, would usually lower the conductivity, and greatly if their masses differ widely.", "The conductivity is a mean over directions, for the perfect lattice as it is at 0 K, whether or not that survives to this temperature.", "The force constants were fitted to the forces in 82 randomly displaced supercells, with Born charges found by perturbation theory with r²SCAN.", "The strongest bonds set the cubic forces' share, which says little of a loosely held atom.", "The carriers' medians are weighted by the heat that each mode carries, and that of the free path needn't be the product of the other two. These medians follow whichever modes still carry the heat, so more scattering can raise them.", "Branches are counted from the lowest at each wavevector.", "The phonons' mesh has 588 wavevectors, and a listed mode's share of the heat is that of all its equivalent wavevectors together. The modes nearest Γ also stand for the longer waves that the mesh misses, so their shares, and those of the lowest frequencies, depend on the mesh.", "Tunnelling between branches is in the conductivity, and is left out of the shares of the heat and of the medians.", "The grains' walls are taken to scatter every phonon. The values by axis within one grain have the bulk crystal's tunnelling.", "An element's sites are numbered in the order in which the structure lists them.", "Wavevectors q are in the reciprocal axes of the conventional cell.", "The remaining notes are on the crystal's structure and ground state.", "The gap in r²SCAN is typically 20 to 30% too narrow, by our tests."], "caution": "Some of these results are doubtful; see the notes after them.", "values": {"conductivity_W_per_m_K": 3.5, "conductivity_by_axis_W_per_m_K": {"a": 4.2, "b": 2.4, "c": 3.8}, "isotopically_pure_conductivity_W_per_m_K": 3.5, "conductivity_in_100_nm_grains_W_per_m_K": 2.5, "conductivity_by_axis_within_one_100_nm_grain_W_per_m_K": {"a": 3.2, "b": 1.6, "c": 2.9}, "frequency_below_which_heat_is_carried_in_100_nm_grains_cm-1": {"50%": 71, "90%": 338}, "percent_of_heat_by_the_lowest_three_branches_in_100_nm_grains": 51, "lattice_thermal_diffusivity_mm2_per_s": 1.4, "isochoric_heat_capacity_MJ_per_m3_K": 2.43, "heat_carriers": {"median_free_path_nm": 24, "median_speed_km_per_s": 2.9, "median_lifetime_ps": 8.6, "percent_of_heat_capacity_that_carries_half_the_heat": 0.51}, "frequency_below_which_heat_is_carried_cm-1": {"50%": 54, "90%": 276}, "percent_of_heat_by_frequency_cm-1": {"0 to 50": 39, "50 to 100": 36, "100 to 150": 8, "150 to 200": 2, "200 to 250": 4, "250 to 300": 3, "300 to 350": 3, "350 to 400": 3, "over 400": 3}, "percent_of_heat_by_branch": {"1": 20, "2": 26, "3": 18, "4": 5, "5": 3, "6": 2, "7 to 51": 26}, "modes_that_carry_the_most_heat": [{"branch": 1, "at": "q = (0, 1/3, 0)", "equivalent_wavevectors": 2, "frequency_cm-1": 11, "speed_km_per_s": 2.9, "lifetime_ps": 320, "percent_of_heat": 4.0}, {"branch": 2, "at": "q = (1/7, 1/3, 1/7)", "equivalent_wavevectors": 8, "frequency_cm-1": 48, "speed_km_per_s": 3.4, "lifetime_ps": 25, "percent_of_heat": 3.7}, {"branch": 2, "at": "q = (0, 0, 1/7)", "equivalent_wavevectors": 2, "frequency_cm-1": 28, "speed_km_per_s": 3.5, "lifetime_ps": 53, "percent_of_heat": 3.2}, {"branch": 3, "at": "q = (1/7, 1/3, 0)", "equivalent_wavevectors": 4, "frequency_cm-1": 52, "speed_km_per_s": 5.1, "lifetime_ps": 15, "percent_of_heat": 3.1}, {"branch": 2, "at": "q = (0, 1/3, 0)", "equivalent_wavevectors": 2, "frequency_cm-1": 11, "speed_km_per_s": 3.1, "lifetime_ps": 190, "percent_of_heat": 2.9}, {"branch": 2, "at": "q = (1/7, 0, 0)", "equivalent_wavevectors": 2, "frequency_cm-1": 28, "speed_km_per_s": 3.5, "lifetime_ps": 48, "percent_of_heat": 2.8}, {"branch": 3, "at": "q = (0, 1/3, 1/7)", "equivalent_wavevectors": 4, "frequency_cm-1": 53, "speed_km_per_s": 4.9, "lifetime_ps": 14, "percent_of_heat": 2.7}, {"branch": 3, "at": "q = (0, 0, 1/7)", "equivalent_wavevectors": 2, "frequency_cm-1": 51, "speed_km_per_s": 5.8, "lifetime_ps": 15, "percent_of_heat": 2.4}], "heat_capacity_weighted_anharmonic_linewidth_percent_of_frequency": 4.2, "cubic_forces_at_classical_thermal_displacements_percent_of_harmonic": 15, "four_phonon_percent_of_heat_carrying_phonons_scattering": 7, "tunnelling_percent_of_conductivity": 16}, "structure": {"cell": {"a": 5.701, "b": 29.168, "c": 5.722}, "sites": [["Ba", "8c", 0, 0.0677, 0], ["Ba", "8c", 0, 0.2016, 0.0016], ["Ti", "4a", 0, 0, 0.4855], ["Ti", "8c", 0, 0.1374, 0.4879], ["O", "8c", 0, 0.068, 0.5158], ["O", "8c", 0, 0.2036, 0.5152], ["O", "8d", 0.244, 0, 0.2691], ["O", "16e", 0.2446, 0.1369, 0.2669]], "relaxed_in": "r²SCAN", "starting_structure": "a calculated one from the Materials Project"}, "ground_state": {"method": "r²SCAN", "program": "dft", "energy_above_hull_meV_per_atom": 3, "magnetic_order": "none"}, "notes_on_the_results": {"notes": ["The conductivity would be 7% higher without four-phonon scattering, and 1% lower in the relaxation-time approximation.", "Our own correction for the longest sound waves, which phono3py's mesh samples poorly, gives 9% of the conductivity.", "Tunnelling isn't calculated again for the mean values without four-phonon scattering, with one isotope of each element and in grains, but is held at 0.55 W/(m K).", "By the fitted force constants, the lowest optical mode at Γ is 65 cm⁻¹, moving the atoms mostly along c, with 74% of its kinetic energy on Ba (54% on Ba2 and 20% on Ba1), 14% on Ti (14% on Ti2) and 12% on O; and the lowest mode of the waves that double the cell, at the zone-boundary point q = (0, 1, 0), is 26 cm⁻¹, moving the atoms mostly along a, with 62% of its kinetic energy on Ba (43% on Ba1 and 19% on Ba2), 20% on O and 18% on Ti (11% on Ti2). Under 40 cm⁻¹ the fit can be off by tens of cm⁻¹, and can hide a weak instability.", "At 300 K its phonons are strongly damped. Heat then also shifts their frequencies, which is left out, and can change the value by a third or more.", "A separate calculation of its harmonic spectrum, by frozen waves, found no imaginary mode at its own wavevectors."]}, "run_times": {"this_property": ["Drawing of randomly displaced supercells: 2 s on 4 vCPUs (Intel Xeon).", "r²SCAN single point, 70 runs: from 9 s (68 atoms, 4 k-points) to 30 s (85 atoms, 2×2×2 k-mesh) on 16 vCPUs (AMD EPYC), summing to 15 min.", "r²SCAN single point, 16 runs (51 atoms): from 18 s (3 k-points) to 30 s (6 k-points) on 4 vCPUs (AMD EPYC), summing to 7.0 min.", "r²SCAN DFPT permittivity and Born charges with their ground state (17 atoms, 60 k-points, further k-points of its own for the field's response): 18 s on 16 vCPUs (AMD EPYC).", "phono3py and FourPhonon, phonon Boltzmann transport with three-phonon scattering and randomly sampled four-phonon processes, after a fit of force constants to given forces (17 atoms, 588 three-phonon q-points): 7.7 min on 16 vCPUs (AMD EPYC).", "Together these used 6.7 vCPU-hours."]}}